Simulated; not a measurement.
{"formula": "Na5Tb4Si4O16F", "space_group": "I-4", "property": "electric field gradients and quadrupole couplings", "method": {"name": "r²SCAN", "program": "our DFT code", "known_error": "In our tests on 74 crystals, 83 quadrupole couplings of various elements lay typically 10% from the measured ones, and within 25% four times in five, though small ones can be far off."}, "notes": ["The gradients are for atoms at rest. Vzz is the tensor's principal value of largest size. A coupling is the size of eQVzz/h, for the isotope's tabulated quadrupole moment Q (Stone, IAEA, INDC(NDS)-0833, 2021). A site's number counts its element's sites in the structure's order.", "Any hyperfine field from the 4f moments of Tb is left out.", "The remaining notes are on the crystal's structure and ground state.", "Tb is calculated as trivalent, with its 4f electrons held in the core, so their moment and levels are left out. Its PAW file is pslibrary's, regenerated with an added f projector that was set by agreement with VASP.", "Tb's filled 4f level can really lie above the anions' bands, and narrow the gap greatly.", "The gap in r²SCAN is usually too narrow, unless a real 4f level lies inside it."], "values": {"sites": {"Na1": {"Vzz_1e21_V_per_m2": -0.069, "asymmetry": 0.0, "Vzz_axis": "along c (towards a neighbouring F)", "isotope": "23Na", "quadrupole_coupling_size_MHz": 0.173, "highest_NQR_line_MHz": 0.086}, "Na2": {"Vzz_1e21_V_per_m2": -1.08, "asymmetry": 0.45, "Vzz_axis": "towards a neighbouring O", "isotope": "23Na", "quadrupole_coupling_size_MHz": 2.72, "highest_NQR_line_MHz": 1.41}, "Tb": {"Vzz_1e21_V_per_m2": null}, "Si": {"Vzz_1e21_V_per_m2": 1.19, "asymmetry": 0.26}, "O1": {"Vzz_1e21_V_per_m2": 3.77, "asymmetry": 0.25, "isotope": "17O", "quadrupole_coupling_size_MHz": 2.33, "highest_NQR_line_MHz": 0.691}, "O2": {"Vzz_1e21_V_per_m2": 3.95, "asymmetry": 0.29, "isotope": "17O", "quadrupole_coupling_size_MHz": 2.44, "highest_NQR_line_MHz": 0.721}, "O3": {"Vzz_1e21_V_per_m2": 3.4, "asymmetry": 0.58, "isotope": "17O", "quadrupole_coupling_size_MHz": 2.11, "highest_NQR_line_MHz": 0.597}, "O4": {"Vzz_1e21_V_per_m2": 3.5, "asymmetry": 0.61, "isotope": "17O", "quadrupole_coupling_size_MHz": 2.17, "highest_NQR_line_MHz": 0.611}, "F": {"Vzz_1e21_V_per_m2": -4.02, "asymmetry": 0.0}}}, "structure": {"cell": {"a": 11.59, "c": 5.411}, "sites": [["Na", "2a", 0, 0, 0], ["Na", "8g", 0.0891, 0.3945, 0.4889], ["Tb", "8g", 0.1157, 0.8177, 0.4761], ["Si", "8g", 0.1036, 0.2471, 0.9891], ["O", "8g", 0.0339, 0.208, 0.7416], ["O", "8g", 0.0486, 0.1853, 0.2313], ["O", "8g", 0.1092, 0.3869, 0.0191], ["O", "8g", 0.2032, 0.7644, 0.0657], ["F", "2b", 0, 0, 0.5]], "relaxed_in": "r²SCAN", "starting_structure": "a calculated one from the Materials Project"}, "ground_state": {"method": "r²SCAN", "program": "our DFT code", "energy_above_hull_meV_per_atom": 0, "magnetic_order_without_4f_moments": "none"}, "notes_on_the_results": {"notes": ["In 10²¹ V/m², Vzz comes out as −12.4 (asymmetry 0.45) at Tb. That isn't given as a value, since the 4f electrons are frozen as a round shell, which leaves out their own gradient."]}, "run_times": {"this_property": ["Our DFT code, r²SCAN single point with electric field gradients (30 atoms, 160 k-points): 20 s on 16 vCPUs (AMD EPYC)."]}}